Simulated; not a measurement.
{"defect": "a dangling bond on Si, backed by one Ge, one O and one Si", "passivant": "Br", "place": "0.6 Å into the Si₀.₇₅Ge₀.₂₅ from interface 1, the upper (001) face of Si₀.₇₅Ge₀.₂₅ under SiO₂", "stack": "HfO₂/SiO₂ on Si₀.₇₅Ge₀.₂₅(001)", "series": ["one dangling bond's passivants (at H102, a dangling bond on Si, backed by one Ge, one O and one Si) in a stack of HfO₂/SiO₂ on Si₀.₇₅Ge₀.₂₅(001), by the passivant", "Br on the dangling bonds in a stack of HfO₂/SiO₂ on Si₀.₇₅Ge₀.₂₅(001)", "Br, at the dangling bond that H102 leaves in a stack of HfO₂/SiO₂ on Si(001), and in stacks of the same bonding, by the channel's share of Ge"], "model": "The clean cell has 289 atoms and is 10.9 × 10.9 Å in the plane. It repeats 16 Å of Si₀.₇₅Ge₀.₂₅, 6 Å of amorphous SiO₂, 10 Å of amorphous HfO₂ and 6 Å of amorphous SiO₂, with no vacuum. The cell is a periodic stack of 16 Å of Si₀.₇₅Ge₀.₂₅(001), at Si's r²SCAN lattice in the plane, and 10 Å of amorphous HfO₂, of about 9.5 g/cm³, with 6 Å of amorphous SiO₂ between them on each side. The alloy is ordered, and its outermost plane on each face is all Si. The channel's two faces have 24 Si–O and 4 Si–H bonds, and 2 Si–Si between their own atoms. The film has just enough oxygen to close every shell. The learned potentials NEP89 and PET-MAD melted the film and cooled it over about 160 ps, with restraints that kept the faces' chosen bonds, the layers and a small dipole, and kept it from crystallising. It was chosen from several such quenches for a clean gap and a weak field in the channel, in r²SCAN, as HfO₂/SiO₂ on Si(001), whose elements were then changed. r²SCAN made and undid 12 defects in it, to let it settle, and relaxed its atoms and its period. A real interface has many local structures, and this is only one model.", "method": "Plane-wave PAW DFT in our DFT code, with waves that fade out about a cutoff of 510 eV and end at 561, the one k-point (¼, ¼, ¼) and 0.01 eV of Gaussian smearing. The meta-GGA r²SCAN and the screened hybrid HSE06 each relaxed all the atoms, at a fixed lattice. The learned potential PET-MAD, which knows no charge, relaxed 12 starts of the bare defect and 40 with the passivant, and proposed their forms. Rough neutral single points, and then the relaxed states' orbitals, suggested which charges could be stable with the Fermi level between about -1.6 and 2.5 eV on HSE06's scale below. No charge past ±4 was tried, nor past ±2 in a cell that differs from the clean one only by an O atom or an added H. r²SCAN relaxed the likeliest forms, and any that were built by rule, with the charge +1, 0 or −1 when bare and 0 with the passivant. In each charge that the passivated one held, it also relaxed any new form among the lowest two that another learned potential found from those forms and 32 or more distortions. For the passivated defect that search had two rounds, whose starts and forms are counted together, repeats included. The second had more and other distortions, and handed up to twice as many forms to r²SCAN. HSE06 relaxed the lowest of them, and further starts. Each charge's lowest state was then solved again with a free spin and a search for lower electronic states. A charge counts only if it stays at the defect, and its periodic images are removed by this study's own solution of Komsa and Pasquarello's model for layered dielectrics. The single points are only of the charges that HSE06 holds. So small a cell can't show a shallow level. A layer's band edges are calculated apart, in the same functional on a k-mesh, and lined up by the potential at its inner atoms. They are the bulk material's, and lack a thin layer's confinement, though a monolayer's are those of the lone sheet. A crystal's have r²SCAN's shift from spin–orbit coupling, which nothing else has, and a glass's lie in the tails of its bands. No energy has vibrations or temperature.", "known_errors": "Against 10 measured activation energies of H₂'s reaction with dangling bonds and of the H's loss, with zero-point terms, HSE06 was 0.35 eV off on average (16% of their size). That missed our marks, but beat predicting no change between like cases. The others' mean misses were: HISS 0.36 eV (17%), r²SCAN 0.39 eV (18%). At the Si and Ge of a channel, its barriers counted from H₂ in the gas were on average 0.33 eV too low (21%), and its energies to free an H atom 0.48 eV too high (18%). Some of the measured barriers count from H₂ dissolved in the oxide, which could move that first error by 0.1 eV (6%) either way. Those are all in Si, SiGe, SiC or SiO₂, and no other material's, passivant's or step's energy was checked. r²SCAN's anharmonic X–H stretches were on average 2.6% from 12 measured ones, some of them on free surfaces. That failed our check, as it did no better between like cases than predicting no change. Against 10 measured levels of dangling bonds at Si and SiC under SiO₂, HSE06 was 0.58 eV off on average (28% of the gap). That failed our check, as it did no better between like cases than predicting no change. On Si its +1/0 levels were on average 0.31 eV too low (28%), and its 0/−1 levels 0.13 eV too high (12%). On SiC those of a C adatom over a second-layer C, which may not be the measured centre, were 2.01 eV too high (62%). Against 46 measured levels of main-group defects in bulk crystals, placed in the middle of such stacks' channels, HSE06 gave a value for 43, and was 0.13 eV off on average (7% of the gap). That missed our marks, but beat predicting no change between like cases. Against 24 measured levels of transition metals placed likewise, HSE06 was 0.18 eV off on average (13% of the gap). That passed our check. Against 9 measured levels in insulators, which are less surely assigned, HSE06 gave a value for 7, and was 0.54 eV off on average (8% of the insulator's calculated gap), mostly too low. That missed our marks, but beat predicting no change between like cases. Against 36 measured valence offsets at insulators, HSE06 was 0.73 eV off on average (36% of their size), mostly too low. That missed our marks, but beat predicting no change between like cases. HSE06's isotropic hyperfine couplings were a median of 22% from 9 measured ones. That missed our marks, but beat predicting no change between like cases. This stack's HSE06 barrier for holes from amorphous HfO₂ into amorphous SiO₂, as a mean over its interfaces, is 0.54 eV (53%) under the median of 2 laboratories' measurements. A 4×4 k-mesh moved r²SCAN's formation energies of seven defects by up to 0.03 eV (about 1%) in a stack on Si that is 12 Å wide, and a Si vacancy's by 0.18 eV (about 5%) in one of 11 Å. The search for forms had one round unless the method says two, and it can miss a lower one, above all in a glass. After one round, a harder search put some charge over 0.1 eV lower in r²SCAN in 18 of 70 random defects, by 0.55 eV on average (19% of those formation energies) and up to 1.3. After two, a third round did so in 8 of 50 others, by 0.47 eV on average (23% of those formation energies) and up to 1.0. A state with fewer than two unpaired electrons had our DFT code's light search for lower electronic states, and its standard one lowered none of 180 such states. In 139 defects, VASP's r²SCAN levels on the same structures differed by 0.02 eV on average (0.8% of the first layer's HSE06 gap). In 73 cases drawn at random, a wider search from another seed found a passivated form over 0.1 eV lower in r²SCAN for 21, by up to 3.44 eV (74% of its binding energy). In 69 cases, VASP's r²SCAN binding energy on the same structures differed by 0.03 eV on average (0.5%).", "notes": ["The stack was built round an H atom at this site, so a larger passivant may have less room than one that was there as the insulator grew.", "In each charge the search preferred forms in which the passivant stays as a cap on that atom. One with other bonds can be lower.", "Bare: At a level outside the gap of Si₀.₇₅Ge₀.₂₅, one of the two charges would in time give its carrier to those bands. It stays at the defect here, since this thin cell's gap is wider or its own atoms hold it.", "With the passivant: No other charge was run, as no form had an orbital at the defect that could take one in that range. This cell can't show a shallow level."], "conventions": "Edges, levels and orbitals count from each functional's own valence edge of Si₀.₇₅Ge₀.₂₅, where that layer comes nearest to the bare defect. A built-in field makes that edge vary with depth, which moves any energy that changes the charge. A binding energy is what it takes to remove the passivant, and a reaction energy is negative where passivation gives energy off. An energy at an edge or at mid-gap has the Fermi level there in Si₀.₇₅Ge₀.₂₅, and each defect in its lowest held charge. Atoms keep their numbers in the clean stack, added ones follow those, and z runs across the layers. Each near atom is at its periodic image nearest the defect, so a bond may cross the cell's edge. An IAO charge is an atom's charge in our DFT code's intrinsic atomic orbitals.", "band_edges_eV": {"HSE06": {"Si₀.₇₅Ge₀.₂₅": {"valence": 0.0, "conduction": 0.91}, "amorphous SiO₂": {"valence": -4.22, "conduction": 3.25}, "amorphous HfO₂": {"valence": -3.46, "conduction": 2.1}}, "HISS": {"Si₀.₇₅Ge₀.₂₅": {"valence": 0.0, "conduction": 1.17}, "amorphous SiO₂": {"valence": -4.73, "conduction": 3.81}, "amorphous HfO₂": {"valence": -3.91, "conduction": 2.45}}, "TASK": {"Si₀.₇₅Ge₀.₂₅": {"valence": 0.0, "conduction": 0.84}, "amorphous SiO₂": {"valence": -3.99, "conduction": 4.51}, "amorphous HfO₂": {"valence": -3.19, "conduction": 2.13}}, "r²SCAN": {"Si₀.₇₅Ge₀.₂₅": {"valence": 0.0, "conduction": 0.57}, "amorphous SiO₂": {"valence": -3.6, "conduction": 2.76}, "amorphous HfO₂": {"valence": -2.92, "conduction": 1.52}}, "G₀W₀ from HSE06, in the bulk crystal, on HSE06's scale, with no like correction to the defect's levels": {"known_error": "G₀W₀'s edges aren't shown to be better than the hybrids'. It has no vertex terms or vibrations, its gap of Si is 1.41 eV, or 26% over the 1.12 measured at room temperature, and a start from r²SCAN made seven crystals' gaps 6 to 15% narrower.", "Si₀.₇₅Ge₀.₂₅": {"valence": -0.55, "conduction": 0.63}}}, "binding_energy_eV": {"against a free Br atom": {"with both in charge 0": {"HSE06": 2.93, "HISS": 3.02, "r²SCAN": 3.13}, "at the valence edge": {"HSE06": 2.66, "HISS": 2.67, "r²SCAN": 3.13}, "at mid-gap": {"HSE06": 2.93, "HISS": 3.02, "r²SCAN": 3.13}, "at the conduction edge": {"HSE06": 2.93, "HISS": 3.02, "r²SCAN": 3.13}}}, "reaction_energy_at_mid-gap_eV": {"exchanging atoms with Br₂ molecules": {"HSE06": -1.79, "HISS": -1.95, "r²SCAN": -1.98}, "from HBr, giving off 1/2 H₂": {"HSE06": -1.25, "HISS": -1.39, "r²SCAN": -1.44}}, "effect on the gap of Si₀.₇₅Ge₀.₂₅": {"bare, it has a deep level in the gap; with the passivant, it is neutral across the gap": ["HSE06", "HISS"], "bare, it is neutral across the gap; with the passivant, it is neutral across the gap": ["r²SCAN"]}, "lowest_held_charges_as_the_Fermi_level_rises_through_that_gap": {"bare": {"HSE06": ["+1", "0"], "HISS": ["+1", "0"], "TASK": ["+1", "0"], "r²SCAN": ["0"]}, "passivated": {"HSE06": ["0"], "HISS": ["0"], "r²SCAN": ["0"]}}, "charge_transition_levels_eV": {"bare": {"+1/0": {"HSE06": 0.27, "HISS": 0.34, "TASK": 0.04, "r²SCAN": 0.0}, "0/−1": {"HSE06": 1.13, "HISS": 1.44, "TASK": 1.08, "r²SCAN": 0.88}}, "passivated": "No deep level was found."}, "agreement_of_the_functionals": {"spread_of_the_binding_energy_at_mid-gap": "0.20 eV, or 7% of HSE06's binding energy", "all_give_the_reaction_with_the_elements_one_sign": true, "all_give_one_effect_on_the_gap": false}, "bare_at_mid-gap_in_HSE06": [{"charge": "0", "net_spin_moment_mu_B": 1, "atoms": [{"atom": "Si91", "bonds_angstrom": {"O97": 1.659, "Si88": 2.324, "Ge81": 2.35}, "bond_angles_degrees": [107.1, 107.1, 111.8], "iao_charge": 0.54, "iao_charge_in_the_clean_stack": 0.69}], "largest_move_of_a_host_atom_angstrom": {"within 5 Å": 0.07, "beyond": 0.04}, "hirshfeld_spins": {"Si91": 0.55}, "hyperfine_couplings_MHz": [{"atom": "Si91", "isotope": "Si-29", "isotropic": -497.6, "principal_values": [-629.7, -433.1, -430.0]}, {"atom": "Si88", "isotope": "Si-29", "isotropic": -38.7, "principal_values": [-53.3, -32.5, -30.4]}, {"atom": "O97", "isotope": "O-17", "isotropic": -26.3, "principal_values": [-39.0, -20.3, -19.7]}, {"atom": "Ge81", "isotope": "Ge-73", "isotropic": -16.2, "principal_values": [-21.7, -13.9, -13.0]}], "localised_orbitals": [{"eV": -0.12, "spin": "up", "filling": 1.0, "share_on_the_near_atoms": 0.64, "largest_shares": {"Si91": 0.31, "Si88": 0.07, "Ge81": 0.06}}], "included_correction_for_periodic_images_eV": 0.0}], "passivated_in_HSE06": [{"charge": "0", "net_spin_moment_mu_B": 0, "atoms": [{"atom": "Br290", "bonds_angstrom": {"Si91": 2.245}, "iao_charge": -0.2}, {"atom": "Si91", "bonds_angstrom": {"O97": 1.65, "Br290": 2.245, "Si88": 2.305, "Ge81": 2.318}, "bond_angles_degrees": [95.1, 103.9, 108.9, 110.9, 118.9, 118.9], "iao_charge": 0.78, "iao_charge_in_the_clean_stack": 0.69}], "new_bonds_angstrom": {"Si91–Br290": 2.25}, "largest_move_of_a_host_atom_angstrom": {"within 5 Å": 0.24, "beyond": 0.1}, "included_correction_for_periodic_images_eV": 0.0, "near_atoms_angstrom": {"Si91": [-0.76, -0.53, -0.63], "Br290": [0.76, 0.54, 0.63], "O97": [-1.81, -1.57, 0.09], "Ge81": [0.81, -1.69, -1.89], "Si88": [-1.95, 1.17, -1.63], "O129": [-1.6, 0.24, 2.53], "O272": [0.27, -1.76, 2.61], "O101": [2.27, -2.41, 0.92], "Si217": [-1.16, -1.19, 3.16], "Si175": [-1.84, 1.83, 2.7], "O205": [-0.42, 2.61, 2.72], "Si119": [1.81, -2.31, 2.46], "O103": [1.81, 3.19, 1.22], "Si84": [3.46, 1.26, -1.46], "Si94": [-2.95, -2.71, -0.36], "Si92": [2.52, 3.16, -0.3], "Si275": [0.51, 3.75, 2.04], "Ge73": [-0.62, -3.09, -3.18], "Ge80": [-3.34, -0.22, -3.01]}}], "run_times": ["r²SCAN relaxation in our DFT code, 8 runs (288 to 289 atoms): 182 to 574 s each on 16 vCPUs (AMD EPYC, Intel Xeon).", "search of the defect's forms with the learned potential PET-MAD, 3 runs (288 to 289 atoms): 265 to 301 s each on 16 vCPUs (AMD EPYC, Intel Xeon).", "r²SCAN single point with a search for lower states in our DFT code, 5 runs (288 to 289 atoms): 191 to 448 s each on 32 vCPUs (AMD EPYC, AMD EPYC 9755).", "r²SCAN rough single points on the proposed forms in our DFT code, 3 runs (288 to 289 atoms): 79 to 165 s each on 16 vCPUs (AMD EPYC, Intel Xeon).", "r²SCAN relaxation in our DFT code, 2 runs (288 atoms): 171 to 245 s each on 32 vCPUs (AMD EPYC).", "HSE06 relaxation in our DFT code, 2 runs (289 atoms): 642 to 1,445 s each on 32 vCPUs (AMD EPYC, Intel Xeon).", "HSE06 single point with a search for lower states in our DFT code, 4 runs (288 to 289 atoms): 72 to 87 s each on one H200.", "HSE06 relaxation in our DFT code, 3 runs (288 atoms): 29 to 52 s each on one H200.", "HISS single point with a search for lower states in our DFT code, 3 runs (288 atoms): 103 to 119 s each on one H200.", "HISS single point with a search for lower states in our DFT code (289 atoms): 105 s on one H100.", "TASK single point with a search for lower states in our DFT code, 4 runs (288 to 289 atoms): 222 to 426 s each on 32 vCPUs (AMD EPYC).", "relaxations with a learned potential, and not DFT, 2 runs (289 atoms): 7 to 10 s each on one shared H100.", "HSE06 single point with a search for lower states in our DFT code (289 atoms): 87 s on one H100.", "HISS single point with a search for lower states in our DFT code (289 atoms): 2,263 s on 60 vCPUs (AMD EPYC)."]}